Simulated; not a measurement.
{"title": "Selective deposition: Si₂Cl₆ [hexachlorodisilane] on a layer of the inhibitor SiMe₃(NMe₂) [(dimethylamino)trimethylsilane] on bare W(110)", "layer": {"each_molecule_binds_by": "SiMe₃(NMe₂) → SiC₅H₁₄N* + ½ H₂", "molecules_in_the_full_cell": 3, "molecules_per_nm2": 2.0, "note": "The layer is taken as given here, whether or not it would form and last at a process's temperature."}, "notation": "A star marks what is bound to the surface, and an inhibitor's group is written as its formula in square brackets.", "series": [{"series": "Selective deposition: Si₂Cl₆ [hexachlorodisilane] on a layer of SiMe₃(NMe₂) [(dimethylamino)trimethylsilane] on each surface", "what_changes": "the surface"}, {"series": "Selective deposition: each precursor on a layer of SiMe₃(NMe₂) [(dimethylamino)trimethylsilane] on bare W(110)", "what_changes": "the precursor"}, {"series": "Selective deposition: Si₂Cl₆ [hexachlorodisilane] on a layer of each inhibitor on bare W(110)", "what_changes": "the inhibitor"}], "method": {"slab": "The slab was cut from the bulk crystal, with 4 atomic layers. The lowest 2 are held at the bulk's places. Its pattern was then repeated in a wider cell. Learned potentials proposed the layer's packing. For this record DFT relaxed all but the 42 held atoms of the slab's 147 (W₈₄Si₃C₁₅H₄₂N₃), in a periodic cell of 12.94 by 12.94 Å at 118° (1.48 nm²) that is 30 Å high. Those atoms and that height are the full layer's.", "dft": "Plane-wave PAW DFT, with a cutoff of 510 eV (around which the plane waves fade out), a 2×2 mesh of k-points shifted from Γ by 0.5 and 0.5 of a step, Gaussian smearing of 0.2 eV and a dipole correction. Each gas is one molecule in a box, at the same cutoff. Structures were converged on r²SCAN+rVV10's own forces, to 0.05 eV/Å, or at worst 0.1, unless a doubt says otherwise, by our optimiser, in which a learned potential only chooses the next point. Each energy is then a single point with a search for lower electronic states, magnetic ones included. The values in optB88-vdW and rev-vdW-DF2 are such single points on r²SCAN+rVV10's structures, and not those methods' own minima or saddles.", "search": "The structures were proposed by the potential PET-MAD (PET-MAD-S 1.6, learned from r²SCAN without spin), with D3(BJ) added. For binding, the whole precursor was dropped on the layer from up to 32 starts, and the lowest were briefly annealed with the layer. A reaction's own start counts as bound too, unless the potential's way in to it has a hump that would hinder it. A lower start behind such a hump is noted, or listed as a reaction if it binds by over 1.8 eV. Each search's energies count from the lowest, in DFT, of a few forms of the layer alone, among them any lower one that it had itself made. These reactions were searched, unless a note says otherwise: the sort that is fastest on the clean face and up to two others, at the roomiest places that the layer leaves, and the likeliest of a few sorts of attack on the inhibitor. For each, the precursor was lowered into the layer from up to 32 starts, held with its bonds half made, and annealed. The lowest structures were climbed to saddles, or scanned along those bonds. Where the top was low, the precursor was also drawn back out by stages, to look for a higher point on its way in. DFT then converged the best path's top and its products, but didn't follow the path between them. A saddle has a negative curvature in DFT along the reacting bonds, and may have soft unstable motions besides. Where none was reached, the top is a structure that springs held, without the springs' energy, which can lie above or below the true saddle. Where the way in has a top too, the values are for the one whose free energy at 500 K is estimated to be higher, and each rate takes whichever is higher by its own method and temperature. A second learned potential also annealed some of the best structures, and its structure is used where DFT found that clearly lower. A lower pose or path, or another reaction altogether, may exist.", "states": "All of these are r²SCAN+rVV10's, unless a key names another method. An atom's number is its place in the cell, and a bonded neighbour is any atom within about 1.3 times the sum of the covalent radii, which at a saddle can be a mere contact. Energies count from the surface before the step, with any arriving gas far away. The dipole is the whole cell's, and is positive where its positive end is on top. The room above a site is the mean distance to the inhibitors' nearest heavy atom from points 1.5, 3 and 4.5 Å above it, each counted up to 6 Å. Positions are those of the precursor and the atoms that hold it, with the vacuum along +z.", "rates": "Rates are by transition-state theory, from each named method's energies on r²SCAN+rVV10's structures, with a value for each temperature. The spread is the range of the methods' logarithms. rev-vdW-DF2 and optB88-vdW are close kin, so their agreement shows little. Gases are ideal, with their translation, rigid rotation, symmetry number and spin. Vibrations from the clean face are r²SCAN+rVV10's harmonic ones for the same sort of state without the inhibitor, so they leave out any entropy that crowding takes. Estimated vibrations come from a rule of ours, which turns a gas's rigid motions into soft vibrations and is fitted to calculated ones, so their prefactors are only typical ones. On 919 calculated states, most of them outside that fit, it misses the free energy's thermal part by 12% on average (about 13-fold in a rate at 280 °C), and by far more with bulky ligands, so it's shifted to match a like calculated state where there is one. Every site is taken to cover 0.2 nm², to match the calculated one, to ignore its neighbours and to trap each molecule that strikes it while it's empty. Desorption follows from that by detailed balance. “At once” marks a constant over kT/h, about 10¹³ s⁻¹, where this theory fails and no spread is given. A reaction's rate is how fast an unreacted site is converted for good, if that were its only reaction. A product can fall back until its by-product leaves, or until a further step uses it up, which is assumed to take a second. Only the time that a site spends unreacted is counted, so a rate can exceed that step's. A reaction with no barrier, whose product lies below the bound molecule, is taken straight from the gas, with no wait as that molecule, so its rate is an upper limit. The rate includes the wait for a molecule, so it can't exceed the collisions, and methods that all reach that limit may still differ on the barrier. Tunnelling, other conformers and a weakly bound molecule's free gliding are left out, so the spread isn't the whole error. These are single steps on an ideal face, and not rates of growth."}, "known_errors": ["A second check judged r²SCAN+rVV10's mean errors by pass marks that we fixed beforehand. Its measurements are mostly of small molecules, and its desorptions mostly of weakly bound ones, near 200 K. The 55 free-energy barriers to desorption from metals were 22% off, mostly too high, which passes, but is no better than guessing one value for all (rev-vdW-DF2 was 30% off, mostly too low, and misses). Without Au and Ag r²SCAN+rVV10's error is 32%, which would miss. The 31 on bare oxides and graphite were 18% off, which passes (rev-vdW-DF2 was 29% off, and misses). The 20 prefactors of desorption were 1.5 decades off, mostly too high, which only just passes, but is no better than guessing one value for all. The 16 free-energy barriers to a first reaction on metals were 26% off, mostly too low, which misses (rev-vdW-DF2 was 26% off, mostly too low, and misses). The 14 free-energy barriers to a layer's decomposition on metals were 51% off, mostly too high, which misses, and is no better than guessing one value for all (rev-vdW-DF2 was 50% off, and misses). The worst was four times too high, in a perfect layer that left its fragments no free site, and 3 more layers gave no value. The 10 chances that a precursor reacts at a collision were 4.2 decades off, too high in 8, which misses, and is no better than guessing one value for all (rev-vdW-DF2 was 4.0 decades off, too high in 8, and misses). About half of those references are our estimates from the dose that saturates a face, whereas the calculation is for its best site. The 12 chances that H₂ or CH₄ reacts at a collision with a metal were 1.6 decades off, too high in 12, which passes (rev-vdW-DF2 was 1.0 decades off, too high in 10, and passes). The 43 full layers' densities were 27% off, which misses. On metals the outcome was right for 42 of 43 molecules that react on heating, and 18 of 27 that leave whole, which misses. Another 5 of its slowest cases hadn't ended. No rate was checked for a precursor of Mo, Ru or Hf, on a native oxide, or for any precursor on a layer.", "The layer is one packing in a small periodic cell, on an ideal slab, and a missing molecule repeats in every cell. A real layer has a range of gaps, and boundaries and dirt, and can spread aside to make room. A co-reactant can also change it, as by hydrolysing a silane's remaining ligands. So these numbers don't say whether a real film grows. No barrier in a layer has been checked against a measurement.", "Forty cases on layers were searched again, from another seed and with twice the effort. In r²SCAN+rVV10, 76 bound states moved by 0.06 eV on average (5% of the binding), and three were lower by 0.2 to 0.9 eV. 126 reactions' tops moved by 0.15 eV (13% of their mean distance from the gas's level): 12 were lower by 0.2 to 1.3 eV, and 14 higher by 0.2 to 1.0. Both searches share their potentials and their rules for sites, and can miss the same path.", "Outside the rates, energies are electronic ones, extrapolated to no smearing, with no zero-point, thermal or entropy terms and no spin–orbit coupling. They hold for this slab and coverage, and the slab's size wasn't varied for this case.", "These are calculated steps on ideal slabs, and no forecast of whether or where a film grows, even where the methods agree. A rule that we built on such steps called 22 of 50 published cases of selective deposition rightly (44%), where always saying “no selectivity” gets 25."], "on_the_full_layer": {"the_layer_alone": {"room_above_the_roomiest_site_Å": 2.4, "work_function_eV": 2.84, "dipole_e_Å": 1.8}, "binding": {"value": {"quantity": "adsorption energy of the whole precursor, which is negative where it binds", "eV": {"r²SCAN+rVV10": -0.47, "optB88-vdW": -0.68, "rev-vdW-DF2": -0.43}, "agreement": "The slab's 3 methods with dispersion agree on the sign, and span 0.25 eV, or 53% of r²SCAN+rVV10's value."}, "held_by": "no bond or hydrogen bond, going by distances", "shortest_distances_Å": {"its Cl to an inhibitor's H": 2.86}, "height_of_its_Si_above_the_undisturbed_layer's_highest_heavy_atom_Å": 2.2, "bader_charge_of_the_bound_molecule_e": -0.01, "notes_on_the_results": {"doubts": ["The whole precursor binds more strongly once it has entered between the inhibitors, which is listed as a reaction."]}}, "reactions": [{"sort": "scission of its Si–Cl bond"}, {"sort": "a reaction in which its Cl–Si bond parts"}, {"sort": "an attack at the N that anchors the inhibitor, with a ligand going to the face's W"}, {"sort": "the whole precursor's entry between the inhibitors, to bind there"}], "not_searched": ["The clean face's reaction Si₂Cl₆ → SiCl₃* + SiCl₃* wasn't searched here."], "rates": {"celsius": [250, 400, 550], "gas_pressure_Pa": 10, "log10_collisions_with_a_site_per_second": [4.1, 4.1, 4.0], "the_whole_molecule": {"vibrations": "estimated", "entropy_of_adsorption_J_per_mol_K_at_400_C_and_1_bar": -172, "desorption": {"log10_rate_constant_per_second": {"r²SCAN+rVV10": ["at once", "at once", "at once"], "rev-vdW-DF2": ["at once", "at once", "at once"], "optB88-vdW": [11.7, 12.9, "at once"]}}, "log10_share_of_sites_taken_if_it_did_not_react": {"r²SCAN+rVV10": [-9.5, -10.3, -10.8], "rev-vdW-DF2": [-10.0, -10.7, -11.1], "optB88-vdW": [-7.5, -8.8, -9.5], "spread": [2.5, 1.9, 1.6]}}}}, "run_times": ["annealing of the layer with the learned potential PET-MAD and D3(BJ), 2 runs (126 to 147 atoms): 424 to 437 s each on 16 vCPUs (AMD EPYC).", "search for the precursor's poses on the layer with the learned potential PET-MAD and D3(BJ), 2 runs (134 to 155 atoms): 419 to 435 s each on 16 vCPUs (Intel Xeon).", "search for the precursor's reaction in the layer with the learned potential PET-MAD and D3(BJ), 4 runs (134 to 155 atoms): 1,782 to 3,513 s each on 16 vCPUs (AMD EPYC, Intel Xeon).", "r²SCAN+rVV10 relaxation of a molecule in the DFT code, with the learned potential PET-MAD choosing the steps (8 atoms): 31 s on 8 vCPUs (AMD EPYC).", "r²SCAN+rVV10 single point of a molecule in the DFT code, with a search for lower electronic states (8 atoms): 22 s on 8 vCPUs (AMD EPYC).", "r²SCAN+rVV10 relaxation, with the learned potential PET-MAD choosing the steps, 15 runs (126 to 155 atoms): 56 to 1,362 s each on 16 vCPUs (AMD EPYC, Intel Xeon).", "anneals by molecular dynamics, and relaxations with a learned potential, and not DFT, 7 runs (134 to 155 atoms): 129 to 209 s each on one shared H100.", "r²SCAN+rVV10 single point, with a search for lower electronic states, 16 runs (126 to 155 atoms): 606 to 3,209 s each on 16 vCPUs (AMD EPYC, Intel Xeon).", "r²SCAN+rVV10 held relaxation, with the learned potential PET-MAD choosing the steps, 3 runs (155 atoms): 421 to 1,596 s each on 16 vCPUs (AMD EPYC, Intel Xeon).", "r²SCAN+rVV10 search for a saddle in the DFT code, with the learned potential PET-MAD choosing the steps, 7 runs (134 to 155 atoms): 855 to 3,336 s each on 16 vCPUs (AMD EPYC, Intel Xeon).", "rev-vdW-DF2 single point, with a search for lower electronic states, 16 runs (126 to 155 atoms): 426 to 2,040 s each on 16 vCPUs (AMD EPYC, Intel Xeon).", "optB88-vdW single point, with a search for lower electronic states, 16 runs (126 to 155 atoms): 324 to 1,557 s each on 16 vCPUs (AMD EPYC, Intel Xeon).", "rev-vdW-DF2 single point of a molecule in the DFT code, with a search for lower electronic states (8 atoms): 18 s on 8 vCPUs (AMD EPYC).", "optB88-vdW single point of a molecule in the DFT code, with a search for lower electronic states (8 atoms): 20 s on 8 vCPUs (AMD EPYC)."]}